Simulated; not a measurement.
{"formula": "Ba2AuSn", "space_group": "P4/mmm", "property": "electric field gradients and quadrupole couplings", "method": {"name": "r²SCAN", "program": "dft", "known_error": "These runs use's own PAW data, which differ from the ground state's."}, "notes": ["The gradients are for atoms at rest. Vzz is the tensor's principal value of largest size. A coupling is the size of eQVzz/h, for the isotope's tabulated quadrupole moment Q (Stone, IAEA, INDC(NDS)-0833, 2021).", "Spin–orbit coupling is left out, which can move the gradients at and beside Au and Sn. In our tests it moved some heavy elements' by next to nothing, and Bi's in Bi₂Se₃ by over half."], "caution": "Some of these results are doubtful; see the notes after them.", "structure": {"cell": {"a": 4.005, "c": 8.66}, "sites": [["Ba", "2g", 0, 0, 0.2368], ["Au", "1c", 0.5, 0.5, 0], ["Sn", "1d", 0.5, 0.5, 0.5]], "relaxed_in": "r²SCAN", "starting_structure": "a calculated one from the Alexandria database"}, "values": {"sites": {"Ba": {"Vzz_1e21_V_per_m2": -2.83, "asymmetry": 0.0, "isotope": "137Ba", "quadrupole_coupling_size_MHz": 16.1, "highest_NQR_line_MHz": 8.07}, "Au": {"Vzz_1e21_V_per_m2": 2.12, "asymmetry": 0.0, "Vzz_axis": "along c", "isotope": "197Au", "quadrupole_coupling_size_MHz": 28.0, "highest_NQR_line_MHz": 14.0}, "Sn": {"Vzz_1e21_V_per_m2": -24.0, "asymmetry": 0.0}}}, "ground_state": {"method": "r²SCAN", "program": "dft", "energy_above_hull_meV_per_atom": 82, "magnetic_order": "none"}, "notes_on_the_results": {"notes": ["By Löwdin's projections in the DFT code, Au's d orbitals hold 9.75 electrons, and dxy + dx²−y² − (dxz + dyz)/2 − dz² is −0.01, with z along the axis of Vzz. These counts move charge from anions to cations, so they compare only between sites with like neighbours, and to about 0.03 electron. A positive imbalance makes Vzz more positive, but uneven p orbitals, which aren't counted, often outweigh it.", "The gradient at Au is less sure than the known error says. Those of linear gold(I) were 11 to 38% too small, and those of square-planar gold(III) up to 1.9 mm/s off, most of all where the measured one is near zero.", "At Ba and Sn, a coarser mesh of k-points may change the gradient by up to a quarter, or by 0.04 × 10²¹ V/m² where it is small."]}, "run_times": {"this_property": ["r²SCAN single point with electric field gradients (4 atoms, 7,056 k-points): 50 s on 4 vCPUs (Intel Xeon).", "r²SCAN single point with electric field gradients on a coarser k-mesh as a check (4 atoms, 2,800 k-points): 22 s on 4 vCPUs (Intel Xeon).", "r²SCAN single point (4 atoms, 1,568 k-points): 24 s on 4 vCPUs (AMD EPYC).", "Together these used 6.4 vCPU-minutes."]}}